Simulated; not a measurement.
{"material": "amorphous Ge₂₅As₁₄Se₆₁", "nominal_atomic_percent": {"As": 14.0, "Ge": 25.0, "Se": 61.0}, "how_its_cells_were_made": "A learned potential (a NEP) cooled 6 melts of about 100 atoms (starting temperature 1200 K) at 0.7 K/ps, under 0.3 GPa, and another, PET-MAD, annealed them. VASP, in r²SCAN+rVV10 without spin, then relaxed each glass's atoms and volume at 0 K. The melts were cooled under a load, which was chosen to bring six trial glasses near their measured densities. So fast a quench leaves more disorder than a real glass has, and the composition may really crystallise or unmix.", "cells": 6, "density": {"method": "The volume that VASP's r²SCAN+rVV10 gave after the learned potential's quench.", "known_error": "It was about 4% under the measured density in 32 chalcogenide glasses and films.", "g_per_cm3": 4.27}, "thermal_conductivity": {"method": "Calculated by the harmonic theory of Allen and Feldman, in r²SCAN+rVV10 without spin, by our plane-wave PAW DFT code. That relaxed each cell's atoms again at its volume, to 0.003 eV/Å, and found its force constants by perturbation theory, at 300 eV and Γ. They were interpolated to 4×4×4 wavevectors, with the long-ranged forces of the Born charges. A mode's diffusivity sums its couplings to the others by the heat flux, and we gave that sum's delta function a Gaussian's standard deviation of 0.41 to 0.42 meV, which is four spacings of the lower half of the modes. The modes have Bose–Einstein statistics, and the structure is frozen at every temperature. Anharmonicity, the long free paths of sound waves, any electrons' heat and a film's interfaces are left out.", "known_error": "It usually reads low, and it failed its check on changes. For about 35 chalcogenide glasses and films at room temperature, it gave a median of about 0.75 of the measured value, and 0.6 to 1.15 for eight in ten. Most bulk selenides read about 0.7, as did Ge₂Sb₂Te₅, the best-measured film, while one laboratory's films and two Te-rich glasses mostly read high. It followed the changes among bulk Ge–Ga–Se glasses, but among like tellurides it did worse than assuming none. Other temperatures are unchecked, and many such glasses soften or crystallise below 600 K.", "numerical_tests": "In tests on about ten chalcogenide cells, another k-point moved the value at 300 K by up to 4%, and the recommended 500 eV by about 1% at most. Leaving out the Born charges' forces lowered it by 2 to 6%. VASP's force constants, with our own sum, gave 7% more in one cell. Twice the atoms moved GeSe₂'s by −1 ± 3%.", "at_300_k_w_per_m_k": 0.15, "its_standard_error_over_the_cells": 0.004, "by_cell_at_300_k_w_per_m_k": {"1": 0.155, "2": 0.152, "3": 0.149, "4": 0.154, "5": 0.159, "6": 0.132}, "thermal_diffusivity_at_300_k_mm2_per_s": 0.115, "by_temperature_w_per_m_k": {"100 K": 0.132, "150 K": 0.142, "200 K": 0.146, "250 K": 0.149, "300 K": 0.15, "400 K": 0.151, "500 K": 0.152, "600 K": 0.153}}, "minimum_thermal_conductivity": {"method": "Cahill and Pohl's formula, for comparison, with the speeds of sound from Voigt's averages of VASP's r²SCAN+rVV10 elastic constants. For those a learned potential proposed how the ions follow a strain.", "known_error": "It reads high. For about 35 chalcogenides, the value at 300 K was a median 1.3 times the measured one, and 1.1 to 2.1 for eight in ten. Such cells' Young's moduli average about 14% under the measured ones, so the speeds are probably a little low.", "longitudinal_and_transverse_speeds_km_per_s": [2.23, 1.23], "at_300_k_w_per_m_k": 0.27, "at_high_temperature_w_per_m_k": 0.27}, "thermodynamics": {"method": "Our harmonic sums over the same r²SCAN+rVV10 modes of our DFT code, at constant volume.", "known_error": "They weren't checked against measurements. They leave out anharmonicity, expansion, the glass transition and the configurational entropy.", "heat_capacity_j_per_g_k": {"100 K": 0.218, "150 K": 0.264, "200 K": 0.287, "250 K": 0.299, "300 K": 0.306, "400 K": 0.314, "500 K": 0.318, "600 K": 0.32}, "vibrational_entropy_at_300_k_j_per_k_and_mole_of_atoms": 39.9, "zero_point_energy_mev_per_atom": 28.1}, "vibrations": {"method": "Our sums over the same harmonic r²SCAN+rVV10 modes and Allen–Feldman diffusivities of our DFT code, with the cells pooled. A participation ratio is 1 where all atoms share a mode's energy equally.", "known_error": "They weren't checked against measurements. In four cells of various glasses, VASP's wavenumbers agreed within about 5 cm⁻¹ (root mean square). So small a cell describes the lowest band poorly, and overstates a localised mode's participation ratio.", "columns": ["per cent of the modes", "their mean diffusivity in mm²/s", "per cent of the conductivity at 300 K", "their mean participation ratio at Γ", "per cent of the infrared intensity at Γ, by the Born charges of every cell"], "by_wavenumber_per_cm": {"0 to 20": [2.4, 0.459, 10.2, 0.4, 0.1], "20 to 40": [7.5, 0.3, 20.7, 0.47, 0.5], "40 to 60": [9.4, 0.216, 18.6, 0.45, 1.1], "60 to 80": [10.6, 0.17, 16.5, 0.46, 1.9], "80 to 100": [10.6, 0.132, 12.7, 0.46, 3.2], "100 to 120": [8.2, 0.097, 7.2, 0.42, 3.3], "120 to 140": [5.1, 0.056, 2.5, 0.3, 1.9], "140 to 160": [3.0, 0.028, 0.7, 0.19, 2.2], "160 to 180": [1.9, 0.014, 0.2, 0.09, 3.6], "180 to 200": [5.1, 0.017, 0.8, 0.13, 6.0], "200 to 220": [5.6, 0.02, 1.0, 0.13, 10.1], "220 to 240": [6.3, 0.032, 1.7, 0.15, 18.1], "240 to 260": [6.3, 0.042, 2.2, 0.18, 16.3], "260 to 280": [6.4, 0.042, 2.2, 0.2, 14.0], "280 to 300": [6.9, 0.035, 1.9, 0.17, 10.3], "300 to 320": [4.3, 0.027, 0.9, 0.12, 7.1], "320 to 340": [0.4, 0.005, 0.0, 0.04, 0.4]}}, "dielectric_response": {"method": "Perturbation theory in r²SCAN+rVV10 by our DFT code, on one shifted k-point, with the ions' part from the harmonic modes at Γ. One soft mode can dominate that part in a cell, so these are medians over every cell.", "known_error": "These weren't checked against measurements, and defect levels in a quenched cell's gap can inflate them. In 99 chalcogenide cells the electronic constant was a median 6% above that of a method in VASP, and the static one 9%. In cells 2 and 6, the program warned that the k-points may be too few for this response.", "electronic_dielectric_constant": 7.13, "static_dielectric_constant": 10.2, "mean_born_charges_e": {"As": 1.41, "Ge": 2.35, "Se": -1.29}}, "run_times": ["r²SCAN+rVV10 relaxation, perturbation theory with a field and Allen–Feldman sums in our DFT code, 6 runs (100 atoms): 1,064 to 1,182 s each on 16 vCPUs (AMD EPYC)."]}